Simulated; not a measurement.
{"formula": "Sc4GaTe", "space_group": "Pnma", "property": "magnetic ground state among collinear orders", "method": {"name": "r²SCAN", "program": "dft", "known_error": "On metals with no moment on V to Ni or in an f shell in our tests, it told rightly whether a magnet has a net moment or is an antiferromagnet in 4 of 7, gave moments to 7 of 18 that have no magnetic order, and made weak magnets' moments several times too large. Its competing phases and elements may have used any of our builds. Put on one zero, their energies agreed within 0.13 meV per atom in nine of ten, but about one magnetic run in fifty ended in another state."}, "notes": ["The moments are spins alone, and a site's is that within a sphere whose radius is about 0.4 of its atom's shortest bond.", "A label such as Sc1 counts that element's sites, in the structure's order.", "The values with spin–orbit coupling rest on a further run, with no atom moved and the spins started along c. All the others leave it out."], "caution": "Some of these results are doubtful; see the notes after them.", "structure": {"cell": {"a": 7.632, "b": 4.033, "c": 17.376}, "sites": [["Sc", "4c", 0.0091, 0.25, 0.0646], ["Sc", "4c", 0.3557, 0.25, 0.9473], ["Sc", "4c", 0.3695, 0.25, 0.149], ["Sc", "4c", 0.4472, 0.25, 0.709], ["Ga", "4c", 0.2403, 0.25, 0.5539], ["Te", "4c", 0.2463, 0.25, 0.311]], "relaxed_in": "r²SCAN", "starting_structure": "a calculated one from the Alexandria database"}, "values": {"magnetic_order": "ferrimagnetic", "kind_of_order_is_decided_in_this_method": false, "net_moment_μB_per_formula_unit": 0.01, "magnetisation_T": 0.001, "site_moments_μB": {"Sc1": [0.04, -0.04], "Sc2": [0.2, -0.2, 0.16, -0.16], "Sc3": [0.1, -0.1], "Sc4": [0.32, -0.32, 0.31], "Ga": [0.04, -0.04, 0.0]}, "spin_polarisation_at_fermi_level_percent": -1, "with_spin_orbit": {"sizes_of_spin_moments_μB": {"Sc": {"from": 0.03, "to": 0.33}}}, "without_it_on_the_same_k_points": {"sizes_of_spin_moments_μB": {"Sc": {"from": 0.03, "to": 0.33}}}, "list_of_orders": [{"order": "the ground state's order (spins opposed in all of the Sc4–Sc4 pairs at 4.02 Å, half at 4.08 Å, half at 5.72 Å, half of the Sc2–Sc4 pairs at 5.77 Å, half at 5.82 Å and none of the Sc2–Sc2 pairs at 6.08 Å)", "energy_meV_per_magnetic_atom": -9.1}, {"order": "spins opposed in all of the Sc4–Sc4 pairs at 4.02 Å, none at 4.08 Å and all at 5.72 Å (0.3 μB on only half of the Sc)", "energy_meV_per_magnetic_atom": -6.4}, {"order": "spins opposed in all of the Sc4–Sc4 pairs at 4.02 Å, all at 4.08 Å and none at 5.72 Å (0.4 μB on only half of the Sc)", "energy_meV_per_magnetic_atom": -5.7}, {"order": "parallel spins (0.2 μB on only half of the Sc)", "energy_meV_per_magnetic_atom": 0}]}, "ground_state": {"method": "r²SCAN", "program": "dft", "energy_above_hull_meV_per_atom": 16}, "notes_on_the_results": {"notes": ["By their coarse meshes of k-points, the list's energies can be several meV off.", "The polarisation is averaged over about 0.1 eV, and is negative since it favours the minority spin.", "The magnetic order is undecided, since the lowest states are too close to rank with confidence. One of them has a net moment of 0.5 μB per formula unit, and the values are for another. Its opposed Sc moments are equal, as in an antiferromagnet, and it counts as ferrimagnetic only because the cell that was calculated lacks the symmetry that relates their sites in the structure that is given. Spins are parallel out to 3.50 Å, and opposed in all of the Sc4–Sc4 pairs at 4.03 Å and in half at 4.07 Å. That leaves out the Sc atoms with smaller moments. DFT often gives a metal weak moments that the real one lacks, so this one's may not be real.", "This is the lowest state found from 11 collinear starts. The list's distances and energies, per magnetic atom, are from rougher runs with fewer k-points, on the structure relaxed from parallel spins. With the two compared states relaxed and with the full k-points, this state lies 10.1 meV per magnetic atom below parallel spins. The list leaves out further states, from −4.1 up. The atoms that count as magnetic here are 3/8 of the Sc."]}}